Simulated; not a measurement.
{"formula": "AgCu2MgO2(SeO4)2", "space_group": "P1", "property": "magnetic ordering temperature, exchange couplings and magnons", "method": {"name": "r²SCAN+U (U = 3 eV on Cu) fit to collinear orders' energies, with a classical Monte Carlo", "program": "The DFT code and UppASD 6.0.2", "known_error": "Our tests had too few crystals with such spins to give its error."}, "notes": ["These values belong to the calculated collinear order, which may well not be the real one, and another order would have others.", "The couplings are from the energies of collinear orders, with the relaxed crystal held. 17 runs were made, in cells of up to 64 atoms. The k-meshes have 24 to 60 points.", "Without a U, this fit gave KCuF₃ five times its measured temperature, so with spins on Cu its temperatures may be far too high.", "The model leaves out anisotropy, which can hold a collinear order against a small gain.", "The Curie–Weiss temperature is much rougher than an ordering temperature, and can have the wrong sign where couplings compete.", "A coupling's neighbours are the number of such pairs that an atom of its first site has, on average.", "With the same couplings, quantum spins S would have mean-field and Curie–Weiss temperatures (S + 1)/S times as large as these classical ones.", "With a U the couplings and magnons may still be too strong. Classical spins order too low, which can hide that in the temperature.", "An element's sites are numbered as they come in the structure.", "The remaining notes are on the crystal's structure and ground state.", "In our tests on ten oxides and oxychlorides of divalent Cu, the gap in r²SCAN with a U missed measured ones by 0.4 eV on average, and was from 1.0 too narrow to 0.4 too wide.", "r²SCAN+U can choose the wrong magnetic order, or give one to a crystal that really has none.", "Where Cu is beyond divalent, the gap and the moments can be false: r²SCAN with a U gave both to LaCuO₃, whose films are paramagnetic metals (Wang et al., arXiv:2504.07369, 2025)."], "caution": "Some of these results are doubtful; see the notes after them.", "values": {"neel_temperature_K": null, "mean_field_temperature_K": null, "curie_weiss_temperature_K": 28, "model_keeps_the_order": false, "magnon_bandwidth_meV": null, "mean_spins_with_what_they_induce_μB": {"Cu2": 1.0}, "chief_couplings": [{"pair": "Cu2–Cu2", "distance_Å": 5.74, "neighbours": 2, "spins": "parallel", "J_meV": -0.34}, {"pair": "Cu2–Cu2", "distance_Å": 5.97, "neighbours": 2, "spins": "opposed", "J_meV": 0.12}, {"pair": "Cu2–Cu2", "distance_Å": 6.39, "neighbours": 2, "spins": "opposed", "J_meV": 3.86}, {"pair": "Cu2–Cu2", "distance_Å": 7.82, "neighbours": 2, "spins": "opposed", "J_meV": -0.04}]}, "structure": {"cell": {"a": 5.743, "b": 5.965, "c": 7.289, "alpha": 101.9, "beta": 100.31, "gamma": 113.82}, "sites": [["Ag", "1a", 0, 0, 0], ["Cu", "1a", 0.4074, 0.359, 0.4421], ["Cu", "1a", 0.903, 0.8523, 0.4225], ["Mg", "1a", 0.9709, 0.451, 0.605], ["Se", "1a", 0.3204, 0.6684, 0.1349], ["Se", "1a", 0.4902, 0.0523, 0.7528], ["O", "1a", 0.0948, 0.2115, 0.498], ["O", "1a", 0.1712, 0.5264, 0.9004], ["O", "1a", 0.1829, 0.8284, 0.623], ["O", "1a", 0.2082, 0.8675, 0.2248], ["O", "1a", 0.2232, 0.4293, 0.2397], ["O", "1a", 0.5005, 0.1789, 0.973], ["O", "1a", 0.5971, 0.2835, 0.6407], ["O", "1a", 0.6463, 0.8201, 0.1812], ["O", "1a", 0.6843, 0.9145, 0.7268], ["O", "1a", 0.727, 0.5057, 0.4022]], "relaxed_in": "r²SCAN+U (U = 3 eV on Cu)", "starting_structure": "a calculated one from the Materials Project"}, "ground_state": {"method": "r²SCAN+U", "program": "dft", "energy_above_hull_meV_per_atom": 121, "magnetic_order": "antiferromagnetic", "kind_of_order_is_decided_in_this_method": false}, "notes_on_the_results": {"notes": ["They are fitted to E = −Σ J e·e over pairs of unit vectors, so a positive J favours parallel spins. There are 7 couplings, out to 8.4 Å, which take in those of longer bonds. Of the couplings, 3 are too small to tell from none, and taken as none. The fit misses the energies by 0.04 meV per spin, where those energies span 8.5 meV per spin. One of the orders lies 8.4 meV per spin below the calculated order.", "All of one atom's couplings add up to: Cu2 −8.57 meV. In such a sum each counts as positive where it favours this order. In the model, parallel spins lie 7.9 meV per spin below this order, with the structure held.", "Cooled in UppASD, the model ends in another collinear order, 8.4 meV per spin below this order. In that state the Cu2–Cu2 pairs at 5.74 Å that are parallel in this order have a mean cosine of −1.00, and the Cu2–Cu2 pairs at 6.39 Å that are opposed in this order have a mean cosine of +1.00.", "In a classical Monte Carlo (UppASD) the cooled state orders at 9.8 K, against 32 K in mean field. Since that state isn't the collinear order that was calculated, neither of its temperatures is given as a value. In one direction its order has next to no stiffness, since its layers or chains are hardly coupled or since couplings cancel, and a lone layer or chain of such spins never quite orders. So the Monte Carlo's figure is only an estimate: the temperature at which the order spreads across the finite sample that was simulated, or across one of its layers. Whether and where the real crystal orders would depend on its anisotropy and on quantum fluctuations, which are left out.", "The remaining notes are on the crystal's structure and ground state.", "The crystal's relaxation began in space group Cm with 16 atoms in the primitive cell, and didn't keep that symmetry.", "The magnetic order is undecided, since a start with parallel spins from this structure ends lower.", "Against the structure on which the magnetic orders were first compared, the lowest one's relaxation strains the crystal by up to 5.3% and shifts atoms by up to 0.54 Å.", "Relaxed from the crystal's structure, a start with parallel spins ends as low or lower, so the magnetic order is in doubt."]}, "run_times": {"this_property": ["r²SCAN+U single point, 17 runs (spin-polarised): from 64 s (32 atoms, 60 k-points) to 3.0 min (64 atoms, 36 k-points) on 16 vCPUs (AMD EPYC), summing to 33 min.", "UppASD, classical Heisenberg Monte Carlo temperature scan with the model's ground state (2 spins and 8 couplings per cell, supercells of some thousands of spins): 31 s on 16 vCPUs (AMD EPYC).", "Together these used 9.1 vCPU-hours."]}}